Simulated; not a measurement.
{"formula": "Ba3ZnSb2O9", "space_group": "P6_3/mmc", "property": "relaxed structure and ground state", "method": {"name": "r²SCAN+rVV10", "program": "dft", "spin_orbit_shift_from": {"band gap": "r²SCAN+rVV10+SOC", "formation energy": "r²SCAN+rVV10+SOC"}, "in_general": "The crystal is relaxed with density functional theory in a plane-wave PAW code, using r²SCAN+rVV10, with spin. That is r²SCAN, a meta-GGA functional, with the nonlocal rVV10 term for dispersion forces. DFT starts from a learned potential's guess (PET-MAD or PET-OMat) where that lies near the starting structure, and from the starting structure too where the guess goes far. A few collinear magnetic orders are tried wherever a moment survives, and the relaxation keeps the starting symmetry unless such an order lowers it. All this is at 0 K, for perfectly ordered crystals, without zero-point energy, spin–orbit coupling or a Hubbard U."}, "values": {"volume_Å3_per_atom": 14.21, "density_g_per_cm3": 6.74, "formation_energy_eV_per_atom": -2.401, "cohesive_energy_eV_per_atom": 5.04, "band_gap_eV": 3.16, "least_direct_gap_eV": 3.16, "formation_energy_with_spin_orbit_eV_per_atom": -2.396, "band_gap_with_spin_orbit_eV": 3.16, "magnetic_order": "none"}, "structure": {"cell": {"a": 5.839, "c": 14.434}, "sites": [["Ba", "2b", 0, 0, 0.25], ["Ba", "4f", "1/3", "2/3", 0.0884], ["Zn", "2a", 0, 0, 0], ["Sb", "4f", "1/3", "2/3", 0.6515], ["O", "6h", 0.5177, 0.0354, 0.25], ["O", "12k", 0.1688, 0.3376, 0.584]], "relaxed_in": "r²SCAN+rVV10", "starting_structure": "a measured one from the Crystallography Open Database", "before_relaxation": {"space_group": "P6_3/mmc", "cell": {"a": 5.854, "c": 14.45}, "sites": [["Ba", "2b", 0, 0, 0.25], ["Ba", "4f", "1/3", "2/3", 0.0898], ["Zn", "2a", 0, 0, 0], ["Sb", "4f", "1/3", "2/3", 0.6518], ["O", "6h", 0.5191, 0.0382, 0.25], ["O", "12k", 0.1693, 0.3386, 0.5843]]}}, "measured": ["Measured at an unlisted temperature: a = 5.854 Å and c = 14.450 Å (Lufaso et al., Chemistry of Materials, 2005; COD 4000605). The relaxed volume is 0.6% smaller. In the measured cell, the relaxed fractional coordinates put every atom within 0.02 Å of its measured place."], "notes_on_the_results": {"notes": ["Relaxed Ba₃ZnSb₂O₉: space group P6_3/mmc, 30 atoms in the primitive cell, 14.21 Å³ per atom, 6.74 g/cm³", "Neighbours: Ba1 has 12 O (6 at 2.93 and 6 at 2.94 Å) [BaO₁₂ anticuboctahedron]. Ba2 has 12 O (6 at 2.92 and 6 at 2.99 Å) [BaO₁₂ cuboctahedron]. Zn has 6 O at 2.09 Å [ZnO₆ octahedron]. Sb has 6 O (3 at 1.93 and 3 at 2.07 Å) [SbO₆ octahedron, angles 78 to 97°]. O1 has 2 Sb at 2.07 Å (87° apart) and 4 Ba (2 at 2.93 and 2 at 2.99 Å). O2 has 1 Sb at 1.93 Å, 1 Zn at 2.09 Å (Sb–O–Zn 175°) and 4 Ba (2 at 2.92, 1 at 2.94 and 1 at 2.99 Å). The shortest Sb–Sb distance is 2.84 Å, Ba–Sb 3.46 Å and Ba–Zn 3.60 Å.", "Formation energy: −2.401 eV per atom, from bcc Ba (space group Im-3m), hcp Zn (space group P6_3/mmc), rhombohedral Sb (space group R-3m) and O₂ molecules.", "Magnetism: no moments survive from a start with parallel spins.", "Band gap (r²SCAN+rVV10): 3.16 eV, direct, at Γ.", "Band gap in r²SCAN+rVV10, with spin–orbit coupling: 3.16 eV, against 3.16 eV without it. With it the gap is direct, or nearly so.", "In r²SCAN+rVV10 the coupling raises the formation energy by 0.005 eV per atom, to −2.396."]}, "run_times": {"this_calculation": ["r²SCAN+rVV10 single point, 2 runs (30 atoms, 32 k-points): 14 s and 24 s (spin-polarised) on 4 vCPUs.", "r²SCAN+rVV10 single point (30 atoms, 147 k-points): 8 s on 16 vCPUs (AMD EPYC).", "r²SCAN+rVV10 relaxation (30 atoms, 32 k-points, 6 steps): 34 s on 16 vCPUs (Intel Xeon).", "r²SCAN+rVV10 single point with band energies, 2 runs (30 atoms, 32 k-points): 11 s (bands at 13 k-points) and 12 s (bands at 40 k-points) on 16 vCPUs (AMD EPYC).", "r²SCAN+rVV10+SOC single point with band energies (30 atoms, 32 k-points, bands at 8 k-points): 35 s on 16 vCPUs (Intel Xeon).", "Together these used 29 vCPU-minutes."]}}